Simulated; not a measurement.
{"formula": "KHF2", "space_group": "I4/mcm", "property": "relaxed structure and formation energy", "method": {"name": "r²SCAN", "program": "dft", "known_error": "On oxides and halides in our tests, it missed measured formation enthalpies by 0.07 eV per atom and volumes by 1% on average. Its competing phases and elements may have used one too. Put on one zero, their energies agreed within 0.13 meV per atom in nine of ten, but about one magnetic run in fifty ended in another state."}, "notes": ["A learned potential took the relaxation's first steps, and DFT finished it. No distortion of lower symmetry was looked for, except any that an order of spins or orbitals brings, so the crystal may be unstable against one.", "The hull is built from a list of measured and predicted phases of these elements, in the same method. Most of those were relaxed by a learned potential and then loosely by DFT, which in a few left the potential's cell as it was.", "The formation energy leaves out zero-point energy, which matters with so much hydrogen.", "The formation energy is relative to bcc K, H₂ molecules and F₂ molecules.", "The gap of a halide in r²SCAN is typically 25 to 35% too narrow, by our tests."], "values": {"formation_energy_eV_per_atom": -2.428, "energy_above_hull_meV_per_atom": 0, "cohesive_energy_eV_per_atom": 3.66, "band_gap_eV": 7.99, "gap_is_direct": false, "least_direct_gap_eV": 8.05, "density_g_per_cm3": 2.45, "volume_Å3_per_atom": 13.26, "magnetic_order": "none", "dimensions_of_bonding": 3, "is_polar": false, "nearest_neighbours_Å": {"H–F": 1.14, "K–F": 2.74}, "neighbours": {"K": "8 F at 2.74 Å [KF₈ square antiprism]", "H": "2 F at 1.14 Å (180° apart)", "F": "1 H at 1.14 Å and 4 K at 2.74 Å"}, "shortest_distances_of_other_pairs_Å": {"K–K": 3.37}, "lowest_mixture_of_other_formulas": [{"formula": "KH2F3", "space_group": "P2_12_12_1", "share_of_atoms": 0.75, "formation_energy_eV_per_atom": -2.202, "structure_is_by_analogy": true}, {"formula": "KF", "space_group": "Fm-3m", "share_of_atoms": 0.25, "formation_energy_eV_per_atom": -2.929, "structure_is_from": "the Materials Project"}], "energy_above_that_mixture_meV_per_atom": -44}, "measured": ["Measured at an unlisted temperature: a = 5.670 Å and c = 6.810 Å (Peterson and Levy, The Journal of Chemical Physics, 1952; COD 1009029). The relaxed volume is 3.1% smaller. In the measured cell, the relaxed fractional coordinates put every atom within 0.03 Å of its measured place.", "The measured enthalpy of formation is −2.404 eV per atom, at 298 K, from a table of recommended values, taken here to be of the form with space group I4/mcm (assessed by Wagman et al., NBS Technical Note 270-8, 1981).", "The measured heat capacity is 19.24 J/(K·mol of atoms), at 298 K (assessed by Wagman et al., NBS Technical Note 270-8, 1981).", "The measured standard entropy is 26.07 J/(K·mol of atoms), at 298 K (assessed by Wagman et al., NBS Technical Note 270-8, 1981).", "The measured highest infrared-active phonon that isn't an LO mode is 1450 cm⁻¹, between 90 and 293 K, by infrared spectroscopy, on a single crystal (Coté and Thompson, 1951).", "A measured enthalpy of formation is usually for about 298 K, and from the elements in their standard states. It includes zero-point motion and the heat that the compound and its elements take up from 0 K, which a calculated formation energy leaves out.", "Measured: density 2.37 g/cm³.", "Measured: density 2.37 g/cm³ (α, relative density).", "Measured: density 2.37 g/cm³ (tetragonal, 298 K).", "Measured: formation enthalpy -927.8 kJ/mol (298.15 K, evaluated thermochemical table).", "Measured: formation enthalpy -928.4 kJ/mol (298 K).", "Measured: formation enthalpy -920 kJ/mol (298 K).", "Measured: volume 13.68 Å³/atom (diffraction)."], "structure": {"cell": {"a": 5.615, "c": 6.731}, "sites": [["K", "4a", 0, 0, 0.25], ["H", "4d", 0, 0.5, 0], ["F", "8h", 0.1434, 0.6434, 0]], "relaxed_in": "r²SCAN", "before_relaxation": {"source": "a measured one from the Crystallography Open Database", "space_group": "I4/mcm", "cell": {"a": 5.67, "c": 6.81}, "sites": [["K", "4a", 0, 0, 0.25], ["H", "4d", 0, 0.5, 0], ["F", "8h", 0.1408, 0.6408, 0]]}}, "notes_on_the_results": {"notes": ["Another structure of this formula, one built by analogy with a form of NaHF₂, in space group R-3m, lies 20 meV per atom above the crystal.", "The relaxed crystal is itself among the listed phases, one from the Materials Project, and the Materials Project or the COD lists a sample in its space group.", "No moments survive from a start with parallel spins.", "The band gap is indirect, from the zone-boundary point k = (0, 0, 1) to Γ. The least direct gap lies at Γ. Here k is in the reciprocal axes of the conventional cell."]}, "run_times": {"relaxation_and_ground_state": ["r²SCAN single point, 2 runs (8 atoms): 6 s (5×5×5 k-mesh, spin-polarised) and 6 s (7×7×7 k-mesh) on 4 vCPUs (AMD EPYC).", "r²SCAN relaxation (8 atoms, 5×5×5 k-mesh, 4 steps): 7 s on 4 vCPUs (AMD EPYC).", "r²SCAN single point with band energies, 2 runs (8 atoms, 5×5×5 k-mesh): 5 s (bands at 60 k-points) and 5 s (bands at 6 k-points) on 4 vCPUs (AMD EPYC).", "Together these used 1.9 vCPU-minutes."]}}